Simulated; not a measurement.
{"formula": "SnV4O12", "space_group": "C2", "property": "lattice thermal conductivity", "of": {"temperature_K": 300}, "method": {"name": "the phonons' Boltzmann equation with three-phonon, four-phonon and isotope scattering, and wave-like tunnelling between branches, on forces from r²SCAN", "program": "The DFT code, and phono3py 4.13, with our own scripts for the force constants, the four-phonon rates and the isotopes' scattering", "known_error": "In our test of r²SCAN near 300 K on 44 crystals that are bonded in three dimensions, it lay typically 13% above single crystals' measured values and 50% above polycrystals', and one in ten was off by a factor of 2. Our first tests had four-phonon rates from the quartic constants alone. With this record's method, on r²SCAN's or r²SCAN+rVV10's forces from the DFT code, 68 crystals' conductivities near 300 K lay a median of 12% above their measured values, and missed them by a factor of 1.3 on average. Most of those have no molecular ion."}, "notes": ["The crystal is taken as perfectly ordered, and any mixing of its elements on one kind of site, as in a solid solution, would usually lower the conductivity, and greatly if their masses differ widely.", "The conductivity is a mean over directions, for the perfect lattice as it is at 0 K, whether or not that survives to this temperature.", "The force constants were fitted to the forces in 142 randomly displaced supercells, with Born charges found by perturbation theory with r²SCAN.", "The strongest bonds set the cubic forces' share, which says little of a loosely held atom.", "The carriers' medians are weighted by the heat that each mode carries, and that of the free path needn't be the product of the other two. These medians follow whichever modes still carry the heat, so more scattering can raise them.", "Branches are counted from the lowest at each wavevector.", "The phonons' mesh has 450 wavevectors, and a listed mode's share of the heat is that of all its equivalent wavevectors together. The modes nearest Γ also stand for the longer waves that the mesh misses, so their shares, and those of the lowest frequencies, depend on the mesh.", "Tunnelling between branches is in the conductivity, and is left out of the shares of the heat and of the medians.", "The grains' walls are taken to scatter every phonon. The values by axis within one grain have the bulk crystal's tunnelling.", "An element's sites are numbered in the order in which the structure lists them.", "Wavevectors q are in the reciprocal axes of the conventional cell.", "The values leave out spin–orbit coupling.", "The remaining notes are on the crystal's structure and ground state.", "In our tests on thirteen oxides of pentavalent V, the gap in r²SCAN was from 13% narrower than the measured one to 30% wider, and more often wider."], "structure": {"cell": {"a": 10.219, "b": 8.897, "c": 5.867, "beta": 110}, "sites": [["Sn", "2a", 0, -0.0071, 0], ["V", "4c", 0.1966, 0.3287, 0.9781], ["V", "4c", 0.209, 0.5084, 0.4951], ["O", "4c", 0.1163, -0.0001, 0.3557], ["O", "4c", 0.1297, 0.8295, 0.9466], ["O", "4c", 0.1349, 0.4262, 0.7041], ["O", "4c", 0.1332, 0.1519, 0.9425], ["O", "4c", 0.1496, 0.4215, 0.198], ["O", "4c", 0.1667, 0.6805, 0.4633]], "relaxed_in": "r²SCAN", "starting_structure": "a calculated one from the Materials Project"}, "values": {"conductivity_W_per_m_K": 1.5, "conductivity_by_axis_W_per_m_K": {"a": 1.4, "b": 1.3, "c": 2.1}, "principal_conductivities_W_per_m_K": [1.2, 1.3, 2.1], "isotopically_pure_conductivity_W_per_m_K": 1.6, "conductivity_in_100_nm_grains_W_per_m_K": 1.4, "conductivity_by_axis_within_one_100_nm_grain_W_per_m_K": {"a": 1.2, "b": 1.1, "c": 1.9}, "frequency_below_which_heat_is_carried_in_100_nm_grains_cm-1": {"50%": 67, "90%": 716}, "percent_of_heat_by_the_lowest_three_branches_in_100_nm_grains": 49, "lattice_thermal_diffusivity_mm2_per_s": 0.77, "isochoric_heat_capacity_MJ_per_m3_K": 2.01, "heat_carriers": {"median_free_path_nm": null, "median_speed_km_per_s": 2.0, "median_lifetime_ps": null, "percent_of_heat_capacity_that_carries_half_the_heat": null}, "frequency_below_which_heat_is_carried_cm-1": {"50%": 48, "90%": 700}, "percent_of_heat_by_frequency_cm-1": {"0 to 100": 62, "100 to 200": 18, "200 to 300": 6, "300 to 400": 2, "400 to 500": 0, "500 to 600": 1, "600 to 700": 0, "700 to 800": 6, "over 800": 4}, "percent_of_heat_by_branch": {"1": 17, "2": 22, "3": 17, "4": 1, "5": 2, "6": 2, "7 to 51": 38}, "modes_that_carry_the_most_heat": [{"branch": 3, "at": "q = (0, 1/5, 0)", "equivalent_wavevectors": 2, "frequency_cm-1": 30, "speed_km_per_s": 3.8, "lifetime_ps": null, "percent_of_heat": null}, {"branch": 3, "at": "q = (1/5, 0, −1/9)", "equivalent_wavevectors": 2, "frequency_cm-1": 39, "speed_km_per_s": 4.4, "lifetime_ps": null, "percent_of_heat": null}, {"branch": 1, "at": "q = (1/5, 0, 0)", "equivalent_wavevectors": 2, "frequency_cm-1": 19, "speed_km_per_s": 2.9, "lifetime_ps": null, "percent_of_heat": null}, {"branch": 3, "at": "q = (1/5, 0, 0)", "equivalent_wavevectors": 2, "frequency_cm-1": 31, "speed_km_per_s": 4.3, "lifetime_ps": null, "percent_of_heat": null}, {"branch": 2, "at": "q = (0, 1/5, 0)", "equivalent_wavevectors": 2, "frequency_cm-1": 25, "speed_km_per_s": 3.1, "lifetime_ps": null, "percent_of_heat": null}, {"branch": 2, "at": "q = (0, 1/5, 1/9)", "equivalent_wavevectors": 4, "frequency_cm-1": 30, "speed_km_per_s": 3.0, "lifetime_ps": null, "percent_of_heat": null}, {"branch": 3, "at": "q = (0, 0, 1/9)", "equivalent_wavevectors": 2, "frequency_cm-1": 31, "speed_km_per_s": 3.7, "lifetime_ps": null, "percent_of_heat": null}, {"branch": 2, "at": "q = (1/5, 1/5, 0)", "equivalent_wavevectors": 4, "frequency_cm-1": 25, "speed_km_per_s": 2.5, "lifetime_ps": null, "percent_of_heat": null}], "heat_capacity_weighted_anharmonic_linewidth_percent_of_frequency": 2.9, "cubic_forces_at_classical_thermal_displacements_percent_of_harmonic": 15, "four_phonon_percent_of_heat_carrying_phonons_scattering": 13, "tunnelling_percent_of_conductivity": 20}, "ground_state": {"method": "r²SCAN", "program": "dft", "energy_above_hull_meV_per_atom": 37, "magnetic_order": "none"}, "notes_on_the_results": {"notes": ["The isotopes' scattering is by Tamura's formula, with each atom's density of modes from our own sum over 19,607 wavevectors, in place of phono3py's widths.", "The four-phonon rates are our own sum of the golden rule. Beside the quartic constants, their amplitude has the cubic ones in second order, which cancel much of the quartic term where stiff bonds swing.", "Resonances, which the three-phonon rates already count, are subtracted from the four-phonon ones, and a rate that then falls below zero is set to zero.", "The direction of the lowest principal value lies 5° from the normal to b and c.", "In a piezoelectric crystal single modes' lifetimes are sensitive to the dynamical quadrupoles, which are left out. So the listed modes have no lifetimes or shares of the heat, and only the speed is given for the carriers.", "The conductivity would be 12% higher without four-phonon scattering, and 1% lower in the relaxation-time approximation.", "Our own correction for the longest sound waves, which phono3py's mesh samples poorly, gives 10% of the conductivity.", "Tunnelling isn't calculated again for the mean values without four-phonon scattering, with one isotope of each element and in grains, but is held at 0.31 W/(m K).", "By the fitted force constants, the lowest optical mode at Γ is 67 cm⁻¹, with 61% of its kinetic energy on O (28% on O6 and 15% on O4) and 38% on V (22% on V2 and 16% on V1); and the lowest mode of the waves that double the cell, at the zone-boundary point q = (1, 0, 0), is 20 cm⁻¹, with 50% of its kinetic energy on O (14% on O4 and 11% on O3) and 49% on V (29% on V1 and 21% on V2). Under 40 cm⁻¹ the fit can be off by tens of cm⁻¹, and can hide a weak instability.", "A separate calculation of its harmonic spectrum, by frozen waves, found no imaginary mode at its own wavevectors."]}, "run_times": {"this_property": ["Drawing of randomly displaced supercells: 3 s on 4 vCPUs (AMD EPYC).", "r²SCAN single point, 40 runs: from 13 s (68 atoms, 2 k-points) to 30 s (68 atoms, 3 k-points) on 4 vCPUs (AMD EPYC), summing to 14 min.", "r²SCAN single point, 106 runs: from 8 s (51 atoms, 2×2×2 k-mesh) to 29 s (85 atoms, 6 k-points) on 16 vCPUs (AMD EPYC), summing to 27 min.", "r²SCAN DFPT permittivity and Born charges with their ground state (17 atoms, 36 k-points, further k-points of its own for the field's response): 10 s on 16 vCPUs (AMD EPYC).", "phono3py and our own script, phonon Boltzmann transport with three-phonon scattering and randomly sampled four-phonon processes, after a fit of force constants to given forces (17 atoms, 450 three-phonon q-points): 18 min on 16 vCPUs (Intel Xeon).", "Together these used 13 vCPU-hours."]}}